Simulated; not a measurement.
{"formula": "Ta3AlC2", "space_group": "P6_3/mmc", "property": "dilute substitutional solute", "of": {"solute": "Co"}, "method": {"name": "r²SCAN supercell, relaxed in a fixed cell and corrected for its strain", "program": "dft", "known_error": "In pure non-magnetic metals, plain r²SCAN missed 22 measured heats of solution by 0.13 eV on average and up to 0.5, 32 changes of volume by 0.6 Å³ and up to 3.8, with transition metals' the worst, and 18 bindings with a vacancy by 0.07 eV and up to 0.2, and all three heats at saturation were 0.3 to 0.7 eV too high; no compound was checked."}, "notes": ["Those differ slightly, which adds to the error of any difference between the runs, and can by itself fail a check.", "One atom of Co took the place of one of Al or Ta or C in a supercell of 108 atoms that repeats every 9.3 Å, and the atoms were relaxed in the fixed cell. Each of four unlike sites was calculated.", "An element's sites are numbered in the order in which the structure lists them.", "The values leave out spin–orbit coupling."], "caution": "Some of these results are doubtful; see the notes after them.", "values": {"replaces": "Al", "heat_of_solution_from_its_element_eV": 1.07, "chemical_potential_of_the_replaced_atom_for_that_heat_from_its_element_eV": -0.37, "heat_of_solution_at_saturation_eV": 1.84, "change_of_volume_Å3_per_solute_atom": -0.3, "solute_moment_μB": 1.9}, "structure": {"cell": {"a": 3.088, "c": 19.189}, "sites": [["Ta", "2a", 0, 0, 0], ["Ta", "4f", "1/3", "2/3", 0.1342], ["Al", "2b", 0, 0, 0.25], ["C", "4f", "1/3", "2/3", 0.5682]], "relaxed_in": "r²SCAN", "starting_structure": "a measured one from the Crystallography Open Database"}, "ground_state": {"method": "r²SCAN", "program": "dft", "energy_above_hull_meV_per_atom": 0, "magnetic_order": "none"}, "notes_on_the_results": {"notes": ["Its heat of solution on Al is 1.07 eV, counted from ferromagnetic fcc Co (space group Fm-3m, lower in r²SCAN than its usual form). That is for the growth of the host that favours the solute most, with a chemical potential, counted from the element at 0 K, of −0.37 eV for Al, in equilibrium with solid Ta₄C₃ from our own calculations and solid Ta₂C from the Materials Project. The heat would be 1.76 eV on Ta2, 3.16 eV on Ta1 and 3.41 eV on C, in the growth that favours each. So those differences needn't be site preferences. The Co prefers the site of Al to that of Ta2 by 1.05 eV where the host is grown poorest in Al or C, and the site of Al to that of Ta2 by 0.48 eV where it is poorest in Ta. At saturation the heat on Al is 1.84 eV, with chemical potentials, counted from the elements at 0 K, of −0.75 eV for Co and −0.36 eV for Al, in equilibrium with solid Ta₆C₅ (structure by analogy) and solid Ta₃CoAl₂C from the Materials Project. That heat depends on how stable solid Ta₆C₅ really is, for which only a predicted structure was used. The higher the heat at saturation, the less dissolves. r²SCAN puts the magnetic metal Co too low in energy beside many of its compounds, so a heat that is counted from it may be some tenths of an eV too high, above all where the solute loses its moment.", "With the Co on Al, relaxing moves the nearest atoms: 6 Ta by under 0.01 Å; 6 Al by 0.08 Å inwards on average. The Co ends 0.05 Å off the site, and as nearest neighbours has 6 Ta at 2.82 to 2.86 Å and 6 Al at 2.95 to 3.06 Å. By the cell's stress and the host's bulk modulus, each atom of Co would shrink the crystal by 0.3 Å³, or 3% of a mean atom's volume. The Co has a moment of 1.95 μB. A real solute's may fluctuate or be screened, which this calculation can't show, and its size and heat depend on it. The cell has a net moment of 2.20 μB, along the solute's.", "On Ta2 the Co would change the volume by −2.5 Å³, has a moment of 1.58 μB, and has 3 C at 2.13 Å. On Ta1 it would change the volume by −2.3 Å³, has a moment of 2.17 μB, and has 6 C at 2.22 Å. On C it would change the volume by +10.6 Å³, has next to no moment, and has 6 Ta at 2.22 to 2.43 Å.", "No site between the atoms was calculated. Each cell was relaxed again after the Co had been pushed 0.3 Å off its place, so that no symmetry could hold it. That lowered the cell's energy by 0.07 eV for the lone Co on Al, and the results above are for that form. A lower form may still have been missed. Zero-point motion and the entropy of vibrations are left out."]}, "run_times": {"this_property": ["Choice of a supercell: 2 s on 16 vCPUs (AMD EPYC).", "r²SCAN single point, 2 runs (12 atoms, 1,323 k-points): 10 to 13 s each on 4 vCPUs (Intel Xeon 6975P-C).", "r²SCAN single point, 8 runs: from 8 s (12 atoms, 1,323 k-points) to 8.3 min (108 atoms, 147 k-points, spin-polarised) on 16 vCPUs (AMD EPYC), summing to 29 min.", "r²SCAN single point (108 atoms, 147 k-points, spin-polarised): 17 min on 32 vCPUs (Intel Xeon).", "r²SCAN relaxation in a fixed cell, 17 runs (108 atoms, 18 k-points): from 47 s (5 steps) to 17 min (spin-polarised, 5 steps) on 16 vCPUs (AMD EPYC), summing to 63 min.", "r²SCAN single point, 2 runs (108 atoms, spin-polarised): 6.9 min (18 k-points) and 22 min (147 k-points) on 16 vCPUs (AMD EPYC).", "r²SCAN relaxation in a fixed cell (108 atoms, 18 k-points, spin-polarised, 6 steps): 27 min on 16 vCPUs (AMD EPYC).", "Together these used 49 vCPU-hours.", "Its runs, timed or not, include those on the perfect crystal, but not any shared ones behind its elements' energies and its competing phases."]}}